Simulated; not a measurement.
{"formula": "Y5Sc4In4", "space_group": "I4/m", "property": "relaxed structure and formation energy", "method": {"name": "r²SCAN", "program": "dft", "known_error": "On alloys and other crystals with few anions or none in our tests, it missed measured formation enthalpies by 0.05 eV per atom and volumes by 1.5% on average. Its competing phases and elements may have used any of our builds. Put on one zero, their energies agreed within 0.13 meV per atom in nine of ten, but about one magnetic run in fifty ended in another state."}, "notes": ["A learned potential took the relaxation's first steps, and DFT finished it. No distortion of lower symmetry was looked for, except any that an order of spins or orbitals brings, so the crystal may be unstable against one.", "The hull is built from a list of measured and predicted phases of these elements, in the same method. Most of those were relaxed by a learned potential and then loosely by DFT, which in a few left the potential's cell as it was.", "In our tests the cohesive energies of 22 transition metals missed by 0.4 eV per atom on average, and a compound carries its elements' errors in proportion.", "The states at the Fermi level are averaged over about 0.1 eV.", "A label such as Y1 counts that element's sites, in the structure's order.", "The formation energy is relative to hcp Y (ferromagnetic in r²SCAN, unlike the real metal; the moments lower that metal by about 40 meV per Y atom), hcp Sc (ferromagnetic in r²SCAN, unlike the real metal; the moments lower that metal by about 40 meV per Sc atom) and tetragonal In.", "Our list of phases has no other structure of this formula, so none was compared."], "caution": "Some of these results are doubtful; see the notes after them.", "values": {"formation_energy_eV_per_atom": -0.422, "energy_above_hull_meV_per_atom": 38, "cohesive_energy_eV_per_atom": 3.98, "band_gap_eV": 0.0, "states_at_fermi_level_per_eV_per_atom": 0.71, "unenhanced_sommerfeld_coefficient_mJ_per_K2_per_mol_of_atoms": 1.67, "density_g_per_cm3": 5.04, "volume_Å3_per_atom": 27.44, "magnetic_order": "none", "dimensions_of_bonding": 3, "is_polar": false, "nearest_neighbours_Å": {"Sc–In": 3.02, "Y–In": 3.18}, "neighbours": {"Y1": "4 In at 3.18 Å and 8 Y at 3.64 Å [cuboctahedron]", "Y2": "5 In (2 at 3.22, 1 at 3.28 and 2 at 3.40 Å), 4 Sc (1 at 3.48, 2 at 3.66 and 1 at 3.77 Å) and 4 Y (2 at 3.64 and 2 at 3.91 Å)", "Sc": "3 In at 3.02 Å, 5 Sc (1 at 3.12 and 4 at 3.24 Å) and 4 Y (1 at 3.48, 2 at 3.66 and 1 at 3.77 Å)", "In": "3 Sc at 3.02 Å and 6 Y at 3.18 to 3.40 Å"}, "lowest_mixture_of_other_formulas": [{"formula": "Y2In", "space_group": "P6_3/mmc", "share_of_atoms": 0.462, "formation_energy_eV_per_atom": -0.495, "structure_is_from": "the Materials Project"}, {"formula": "Sc3In", "space_group": "P6_3/mmc", "share_of_atoms": 0.41, "formation_energy_eV_per_atom": -0.382, "structure_is_from": "the Materials Project"}, {"formula": "Y3In2", "space_group": "I4/mcm", "share_of_atoms": 0.128, "formation_energy_eV_per_atom": -0.592, "structure_is_by_analogy": true}], "energy_above_that_mixture_meV_per_atom": 38}, "structure": {"cell": {"a": 12.253, "c": 4.751}, "sites": [["Y", "2a", 0, 0, 0], ["Y", "8h", 0.3061, 0.3848, 0], ["Sc", "8h", 0.0996, 0.5796, 0], ["In", "8h", 0.0762, 0.2479, 0]], "relaxed_in": "r²SCAN", "before_relaxation": {"source": "a calculated one from the Alexandria database", "space_group": "I4/m", "cell": {"a": 12.16, "c": 4.801}, "sites": [["Y", "2a", 0, 0, 0], ["Y", "8h", 0.3066, 0.3894, 0], ["Sc", "8h", 0.0981, 0.5843, 0], ["In", "8h", 0.0821, 0.2464, 0]]}}, "notes_on_the_results": {"notes": ["In a separate calculation of its elastic constants at 0 K, a strain lowered the structure's energy, so it came out mechanically unstable. These values are for it undistorted.", "No lower state came from starting with parallel or opposed spins. The first, coarse run had moments, which died in the relaxation."]}, "run_times": {"relaxation_and_ground_state": ["The learned potential PET-MAD, first guess at the structure, which DFT may not use (13 atoms): 13 s on 4 vCPUs (AMD EPYC).", "r²SCAN single point, 3 runs (13 atoms): from 15 s (160 k-points, light settings) to 29 s (24 k-points, spin-polarised) on 4 vCPUs (AMD EPYC), summing to 63 s.", "r²SCAN single point, 9 runs: from 9 s (13 atoms, 324 k-points) to 2.8 min (26 atoms, 96 k-points, spin-polarised, light settings) on 16 vCPUs (AMD EPYC), summing to 5.4 min.", "r²SCAN relaxation, 2 runs (13 atoms, 135 k-points, spin-polarised, 6 steps): 32 to 36 s each on 16 vCPUs (AMD EPYC).", "r²SCAN single point with band energies (13 atoms, 160 k-points, bands at 101 k-points): 15 s on 16 vCPUs (AMD EPYC).", "Together these used 1.9 vCPU-hours."]}}